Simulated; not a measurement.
{"formula": "Nd2Mo2O7", "space_group": "I4_1/a", "property": "dielectric response", "method": {"name": "r²SCAN+U (U = 2.7 eV on Mo) finite displacements for the vibrations and the Born charges, by forces and Berry phases, and HSE06 perturbation theory for the electronic permittivity, at 0 K, in its magnetic order", "program": "our DFT code", "known_error": "In our tests of this method on magnetic insulators in which HSE06 gave a value, most of them with a U, the electronic permittivity was typically 5% from the measured one (12 crystals, whose mean errors reached 10%), and the static one typically 7% (15, many measured at room temperature, whose mean errors reached 21%), but no tested crystal had 4f in the core or had a moment on a 4d or 5d metal."}, "notes": ["Perturbation theory here doesn't take r²SCAN with spin, so the electronic permittivity is HSE06's, on the same structure.", "The indices and the reflectance, at normal incidence, hold well below the gap and above the vibrations, and the polarisability is by Clausius and Mossotti's relation. A single permittivity is a mean over directions, and the single index and the reflectance follow from the mean electronic permittivity. The principal indices are listed lowest first, and the birefringence is their spread.", "Tensors have x along a and y in the plane of a and b, and a Born tensor is that of the atom at its site's listed position, with a row for each direction of the field. An element's sites are numbered in the structure's order.", "The listed frequencies are harmonic, at Γ and transverse, with each degenerate set given once. Stability away from Γ wasn't calculated.", "The remaining notes are on the crystal's structure and ground state.", "Nd is calculated as trivalent, with its 4f electrons held in the core, so their moment and levels are left out. Its PAW file is pslibrary's, regenerated with an added f projector that was set by agreement with VASP.", "The gap in r²SCAN+U may be too narrow, but a U on Mo or W can also open a gap in a crystal that is really a metal.", "r²SCAN+U can choose the wrong magnetic order, or give one to a crystal that really has none.", "With a U, an order of the d orbitals can distort a crystal far more than it really does."], "caution": "Some of these results are doubtful; see the notes after them.", "values": {"static_permittivity": 26.1, "electronic_permittivity": 6.03, "ionic_permittivity": 20.1, "refractive_index": 2.45, "principal_refractive_indices": [2.451, 2.451, 2.462], "birefringence": 0.012, "reflectance_below_the_gap": 0.177, "electronic_polarisability_Å3_per_formula_unit": 21.8, "static_permittivity_tensor": [[25.7, 0, 0], [0, 25.7, 0], [0, 0, 26.9]], "electronic_permittivity_tensor": [[6.01, 0, 0], [0, 6.01, 0], [0, 0, 6.06]], "born_charges_e": [{"site": "Nd", "mean": 4.13, "tensor": [[4.06, 0.05, -0.21], [-0.18, 4.22, 0.17], [0.21, 0.18, 4.12]]}, {"site": "Mo", "mean": 5.41, "tensor": [[5.7, -0.35, -0.84], [-0.21, 5.27, -0.89], [-1.03, -0.74, 5.27]]}, {"site": "O1", "mean": -2.82, "tensor": [[-2.83, -0.04, 0], [0.04, -2.83, 0], [0, 0, -2.81]]}, {"site": "O2", "mean": -2.74, "tensor": [[-1.76, 0.1, 0], [-0.38, -4.35, 0], [0, 0, -2.11]]}, {"site": "O3", "mean": -2.7, "tensor": [[-2.3, -0.52, -0.66], [-0.26, -2.85, -1.01], [-0.51, -1.09, -2.94]]}], "infrared_active_frequencies_cm-1": [49, 86, 108, 110, 135, 137, 156, 193, 230, 242, 281, 297, 305, 363, 386, 421, 428, 442, 499, 508, 562], "permittivity_that_each_adds": [0.74, 1.34, 3.92, 1.89, 0.93, 0.34, 0.44, 0.43, 1.23, 0.2, 0.09, 0.01, 0.95, 2.1, 3.67, 0.0, 0.45, 0.21, 0.71, 0.44, 0.03], "other_optical_frequencies_cm-1": [53, 85, 163, 217, 233, 250, 259, 297, 298, 314, 318, 324, 357, 393, 399, 408, 422, 490, 527, 558, 559, 562, 575, 697, 699], "highest_polar_longitudinal_frequency_cm-1": 655}, "structure": {"origin_choice": 2, "cell": {"a": 7.445, "c": 10.508}, "sites": [["Nd", "8c", 0, 0, 0], ["Mo", "8d", 0, 0, 0.5], ["O", "4a", 0, 0.25, 0.125], ["O", "8e", 0, 0.25, 0.4189], ["O", "16f", 0.2063, 0.0412, 0.6318]], "relaxed_in": "r²SCAN+U (U = 2.7 eV on Mo)", "starting_structure": "a calculated one from the Materials Project"}, "ground_state": {"method": "r²SCAN+U", "program": "our DFT code", "energy_above_hull_meV_per_atom": 0, "magnetic_order_without_4f_moments": "ferromagnetic"}, "notes_on_the_results": {"notes": ["Of the 20.1 that the ions add to the mean permittivity, 3.92 comes from the vibration at 108 cm⁻¹ (kinetic energy 49% Nd, 39% Mo and 12% O), 3.67 from that at 386 cm⁻¹ (73% O and 20% Mo) and 2.10 from that at 363 cm⁻¹ (51% O and 40% Mo). The lowest vibration that adds 0.1 or more is at 49 cm⁻¹ (97% Nd), and adds 0.74. The polar vibrations' mean frequency, weighted by what each adds and taken over inverse squares, is 131 cm⁻¹.", "The lowest optical vibration's kinetic energy is 97% Nd, and the highest one's 100% O.", "Where the gap without exact exchange is narrow or closed, as it is here, HSE06's electronic permittivity can be far off.", "The structure's symmetry forbids piezoelectricity.", "For comparison, the crystal was relaxed again and calculated wholly in PBEsol, with a U of 4.38 eV on Mo. Its volume there is 1.5% smaller. Its gap on the k-mesh is then 0.90 eV. That gives a mean electronic permittivity of 6.22 and a static one of 25.2, with the lowest vibration at 49 cm⁻¹. That relaxation, and any run in PBEsol with phonons or Berry phases, count in this record's times, but not in its values.", "The remaining notes are on the crystal's structure and ground state.", "The crystal's relaxation began in space group Fd-3m with 22 atoms in the primitive cell, and didn't keep that symmetry.", "The gap depends on the magnetic order: on the k-points of the final runs in r²SCAN+U, an order with opposed spins at +15.4 meV per Mo has a gap about 0.3 eV wider than the given order's."]}, "run_times": {"this_property": ["Our DFT code, r²SCAN+U finite-difference Γ-point phonons with their ground state (22 atoms, 75 k-points, spin-polarised): 9.0 min on 16 vCPUs (AMD EPYC).", "Our DFT code, r²SCAN+U single point with Berry-phase polarisation, 18 runs (22 atoms, 5×5×5 k-mesh, spin-polarised): 15 s to 2.1 min each on 16 vCPUs (Intel Xeon), summing to 24 min.", "Our DFT code, HSE06 single point (22 atoms, 3×3×3 k-mesh, spin-polarised): 2.8 min on 16 vCPUs (Intel Xeon).", "Our DFT code, HSE06 DFPT permittivity and Born charges with their ground state (22 atoms, 3×3×3 k-mesh, 4×4×4 k-mesh for the field's response in a reduced basis, 2×2×2 k-mesh for the exact exchange in that response, spin-polarised): 62 min on 32 vCPUs (Intel Xeon).", "Our DFT code, PBEsol+U single point, 5 runs (22 atoms, spin-polarised): from 10 s (16 k-points, light settings) to 58 s (128 k-points) on 4 vCPUs (AMD EPYC), summing to 2.0 min.", "Our DFT code, PBEsol+U search for the lowest filling of the orbitals, 2 runs (22 atoms, 2×2×2 k-mesh, spin-polarised, light settings): 8 to 86 s each on 4 vCPUs (AMD EPYC).", "Our DFT code, PBEsol+U relaxation, 2 runs (22 atoms, spin-polarised): 31 s (5×5×5 k-mesh, 2 steps) and 59 s (4×4×4 k-mesh, 7 steps) on 16 vCPUs (AMD EPYC).", "Our DFT code, PBEsol+U single point with band energies, 3 runs (22 atoms, 5×5×5 k-mesh, spin-polarised): from 17 s (bands at 30 k-points) to 27 s (bands at 75 k-points) on 16 vCPUs (AMD EPYC), summing to 62 s.", "Our DFT code, PBEsol+U DFPT Γ-point phonons, permittivity and Born charges with their ground state (22 atoms, 75 k-points, 144-point k-mesh for the field's response in a reduced basis, spin-polarised): 26 min on 16 vCPUs (Intel Xeon).", "Together these used 51 vCPU-hours."]}}